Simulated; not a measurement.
{"material": "amorphous Ta₅₄Zr₄₆ oxide", "nominal_atomic_percent": {"O": 69.42, "Ta": 16.51, "Zr": 14.07}, "how_its_cells_were_made": "The learned potential PET-MAD-S 1.6 cooled 6 melts of about 99 atoms (starting temperature 4000 to 4500 K) at 89 to 99 K/ps, with its pressure corrected to DFT's, to 45% of their starting temperature, and then to 300 K in a few ps. VASP, in r²SCAN+rVV10 without spin, then relaxed each glass's atoms and volume at 0 K. Springs kept the hot anions from pairing. So fast a quench leaves more disorder than a real glass has, and the composition may really crystallise or unmix.", "cell": "Number 5 of 6. One cell's values scatter about the glass's.", "atoms_in_the_cell": {"O": 71, "Ta": 18, "Zr": 13}, "structure": {"method": "A learned potential's quench, last relaxed in r²SCAN+rVV10 by our DFT code.", "cubic_cell_side_angstrom": 10.994, "positions_angstrom": {"O": [[2.86, 10.5, 2.72], [0.28, 2.3, 6.24], [7.23, 9.11, 10.58], [9.58, 1.7, 3.78], [6.46, 5.83, 1.88], [7.47, 9.05, 7.98], [10.72, 1.84, 1.54], [4.12, 1.99, 10.26], [4.81, 5.97, 4.19], [2.25, 3.24, 0.68], [0.11, 6.38, 5.66], [3.02, 0.3, 5.52], [2.09, 7.28, 3.85], [7.84, 1.92, 0.75], [1.6, 0.63, 0.52], [5.52, 2.59, 5.55], [3.32, 5.89, 6.69], [0.55, 9.61, 2.63], [3.46, 3.7, 4.2], [10.0, 8.39, 8.23], [5.05, 7.9, 1.56], [0.95, 9.18, 5.44], [8.98, 7.82, 5.69], [8.13, 3.9, 8.94], [9.19, 10.35, 1.64], [1.31, 9.74, 9.67], [8.5, 7.53, 1.44], [9.74, 10.02, 6.26], [8.68, 4.6, 0.62], [0.73, 0.66, 4.31], [7.89, 0.28, 5.0], [2.8, 3.12, 6.72], [8.82, 1.5, 7.28], [4.55, 8.83, 3.66], [7.17, 6.55, 10.17], [1.7, 5.09, 2.3], [1.67, 1.78, 9.31], [7.96, 6.5, 7.89], [10.04, 2.53, 9.89], [2.24, 2.07, 2.9], [5.09, 0.48, 3.39], [9.85, 8.84, 10.54], [2.26, 7.01, 9.73], [3.88, 10.0, 0.36], [9.83, 6.53, 9.81], [4.85, 6.53, 9.13], [3.77, 5.35, 1.01], [5.81, 10.73, 6.18], [0.98, 4.2, 4.65], [6.55, 1.84, 9.35], [4.91, 3.8, 8.04], [8.62, 0.17, 9.93], [3.69, 0.92, 8.08], [9.02, 4.43, 5.94], [2.55, 4.39, 9.42], [0.7, 7.35, 0.51], [9.3, 4.26, 3.02], [7.63, 6.25, 3.85], [5.83, 0.49, 0.8], [3.8, 9.47, 8.54], [3.55, 8.75, 6.18], [4.89, 2.98, 1.75], [7.2, 2.36, 3.27], [6.73, 9.69, 2.19], [1.23, 7.74, 7.71], [0.22, 4.34, 0.02], [10.87, 4.64, 8.34], [10.33, 6.66, 2.85], [5.89, 4.27, 10.55], [6.19, 5.32, 6.51], [6.52, 8.04, 5.12]], "Ta": [[9.66, 4.69, 9.84], [8.4, 5.8, 2.1], [10.74, 8.23, 6.43], [5.8, 2.42, 0.07], [0.83, 5.95, 3.77], [3.26, 3.69, 2.28], [3.32, 2.94, 8.59], [7.66, 10.63, 0.64], [8.92, 2.57, 2.34], [1.15, 0.39, 2.43], [8.41, 1.78, 9.05], [0.74, 2.35, 10.89], [8.28, 8.01, 9.37], [4.09, 10.5, 6.86], [6.29, 1.29, 4.52], [5.81, 7.24, 3.45], [4.85, 10.02, 2.0], [0.51, 8.1, 9.6]], "Zr": [[9.89, 0.89, 5.58], [1.93, 5.52, 0.12], [10.87, 4.32, 6.42], [2.0, 2.2, 5.0], [7.92, 6.07, 5.86], [6.43, 5.2, 8.62], [2.96, 10.94, 9.89], [5.36, 6.42, 0.23], [4.44, 4.45, 5.9], [7.63, 9.46, 6.06], [2.61, 9.18, 4.34], [10.25, 8.48, 1.52], [3.32, 7.38, 7.95]]}}, "density": {"method": "The volume that VASP's r²SCAN+rVV10 gave after the learned potential's quench.", "known_error": "It was 4% from the measured density (root mean square) in 45 oxide glasses and dense films.", "g_per_cm3": 6.97}, "thermal_conductivity": {"method": "Calculated by the harmonic theory of Allen and Feldman, in r²SCAN+rVV10 without spin, by our plane-wave PAW DFT code. That relaxed the cell's atoms again at its volume, to 0.003 eV/Å, and found its force constants by perturbation theory, at 500 eV and Γ. They were interpolated to 4×4×4 wavevectors, with the long-ranged forces of the Born charges. A mode's diffusivity sums its couplings to the others by the heat flux, and we gave that sum's delta function a Gaussian's standard deviation of 1.1 meV, which is four spacings of the lower half of the modes. The modes have Bose–Einstein statistics, and the structure is frozen at every temperature. Anharmonicity, the long free paths of sound waves, any electrons' heat and a film's interfaces are left out.", "known_error": "It usually reads low, and it failed its check on films. For about 55 bulk oxide glasses at room temperature, it gave a median 0.8 of the measured value, and 0.65 to 1.1 for eight in ten. About a quarter of those were measured as diffusivities, which we multiplied by our own heat capacities. For 19 oxide and nitride films the median was 0.8 too, but that range was 0.5 to 1.6, and it predicted the changes between one laboratory's films no better than assuming none. In–Zn and In–Ga–Zn oxides read 0.45 to 0.75, and no oxide of Hf or Zr could be checked. Other temperatures are nearly unchecked, and the cold values can be much lower still, as Si₃N₄'s was at 100 K.", "at_300_k_w_per_m_k": 0.857, "along_x_y_and_z_at_300_k_w_per_m_k": [0.841, 0.842, 0.887], "by_temperature_w_per_m_k": {"100 K": 0.422, "150 K": 0.587, "200 K": 0.707, "250 K": 0.793, "300 K": 0.857, "400 K": 0.939, "500 K": 0.985, "600 K": 1.01}}, "dielectric_response": {"method": "Perturbation theory in r²SCAN+rVV10 by our DFT code, on a shifted 2×2×2 mesh, with the ions' part from the harmonic modes at Γ. One soft mode can dominate that part in a cell.", "known_error": "These weren't themselves checked against measurements. In 356 oxide cells both constants were a median 2% above those of a method in VASP, whose static constant erred by about 25% against measured oxides. That one was 1.6 to 1.8 times too high for five of nine films with much La or Zr, and only 0.4 to 0.6 of the four highest measured constants, those of Nb₂O₅, SrTa₂O₆, LaLuO₃ and a bismuth borate.", "electronic_dielectric_constant": 4.55, "static_dielectric_constant": 20.7, "mean_born_charges_e": {"O": -2.54, "Ta": 6.07, "Zr": 5.46}}, "run_times": ["r²SCAN+rVV10 relaxation, perturbation theory with a field and Allen–Feldman sums in our DFT code (102 atoms): 593 s on 16 vCPUs (AMD EPYC)."]}